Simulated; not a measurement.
{"formula": "Li2CaHfF8", "space_group": "I-4", "property": "lattice thermal conductivity", "of": {"temperature_K": 600}, "method": {"name": "the phonons' Boltzmann equation with three-phonon, four-phonon and isotope scattering, and wave-like tunnelling between branches, on forces from r²SCAN", "program": "The DFT code, phono3py 4.13 and FourPhonon 1.3, with our own scripts for the force constants", "known_error": "In our test of r²SCAN near 300 K on 7 crystals with such strongly damped phonons, it was typically a factor of 1.4 from the measured value, and mostly too low."}, "notes": ["The conductivity is a mean over directions, for the perfect lattice as it is at 0 K, whether or not that survives to this temperature.", "The force constants were fitted to the forces in 118 randomly displaced supercells, with Born charges found by perturbation theory with r²SCAN.", "The strongest bonds set the cubic forces' share, which says little of a loosely held atom.", "The carriers' medians are weighted by the heat that each mode carries, and that of the free path needn't be the product of the other two. These medians follow whichever modes still carry the heat, so more scattering can raise them.", "Branches are counted from the lowest at each wavevector.", "The phonons' mesh has 810 wavevectors, and a listed mode's share of the heat is that of all its equivalent wavevectors together. The modes nearest Γ also stand for the longer waves that the mesh misses, so their shares, and those of the lowest frequencies, depend on the mesh.", "Tunnelling between branches is in the conductivity, and is left out of the shares of the heat and of the medians.", "An element's sites are numbered in the order in which the structure lists them.", "Wavevectors q are in the reciprocal axes of the conventional cell.", "The values leave out spin–orbit coupling.", "The remaining notes are on the crystal's structure and ground state.", "The gap of a halide in r²SCAN is typically 25 to 35% too narrow, by our tests."], "caution": "Some of these results are doubtful; see the notes after them.", "structure": {"cell": {"a": 5.089, "c": 10.495}, "sites": [["Li", "2a", 0, 0, 0], ["Li", "2c", 0, 0.5, 0.25], ["Ca", "2b", 0, 0, 0.5], ["Hf", "2d", 0, 0.5, 0.75], ["F", "8g", 0.1468, 0.2874, 0.9112], ["F", "8g", 0.1843, 0.7856, 0.3203]], "relaxed_in": "r²SCAN", "starting_structure": "a measured one from the Crystallography Open Database"}, "values": {"conductivity_W_per_m_K": 2.2, "conductivity_by_axis_W_per_m_K": {"a": 2.1, "b": 2.1, "c": 2.3}, "isotopically_pure_conductivity_W_per_m_K": 2.2, "conductivity_in_100_nm_grains_W_per_m_K": 1.9, "conductivity_by_axis_within_one_100_nm_grain_W_per_m_K": {"a": 1.9, "b": 1.9, "c": 1.9}, "frequency_below_which_heat_is_carried_in_100_nm_grains_cm-1": {"50%": 54, "90%": 217}, "percent_of_heat_by_the_lowest_three_branches_in_100_nm_grains": 80, "lattice_thermal_diffusivity_mm2_per_s": 0.63, "isochoric_heat_capacity_MJ_per_m3_K": 3.47, "heat_carriers": {"median_free_path_nm": 15, "median_speed_km_per_s": 2.5, "median_lifetime_ps": 5.3, "percent_of_heat_capacity_that_carries_half_the_heat": 0.48}, "frequency_below_which_heat_is_carried_cm-1": {"50%": 50, "90%": 180}, "percent_of_heat_by_frequency_cm-1": {"0 to 50": 51, "50 to 100": 32, "100 to 150": 4, "150 to 200": 4, "200 to 250": 2, "250 to 300": 1, "300 to 350": 2, "over 350": 4}, "percent_of_heat_by_branch": {"1": 29, "2": 30, "3": 24, "4": 1, "5": 2, "6": 1, "7 to 36": 12}, "modes_that_carry_the_most_heat": [{"branch": 3, "at": "q = (1/9, 0, 0)", "equivalent_wavevectors": 4, "frequency_cm-1": 37, "speed_km_per_s": 4.9, "lifetime_ps": 10, "percent_of_heat": 5.0}, {"branch": 3, "at": "q = (1/9, 0, 1/5)", "equivalent_wavevectors": 8, "frequency_cm-1": 50, "speed_km_per_s": 4.8, "lifetime_ps": 5.7, "percent_of_heat": 4.3}, {"branch": 1, "at": "q = (1/9, 0, 0)", "equivalent_wavevectors": 4, "frequency_cm-1": 14, "speed_km_per_s": 2.7, "lifetime_ps": 28, "percent_of_heat": 4.2}, {"branch": 2, "at": "q = (1/9, 0, 1/5)", "equivalent_wavevectors": 8, "frequency_cm-1": 28, "speed_km_per_s": 2.8, "lifetime_ps": 16, "percent_of_heat": 3.9}, {"branch": 2, "at": "q = (1/9, 0, 0)", "equivalent_wavevectors": 4, "frequency_cm-1": 21, "speed_km_per_s": 2.8, "lifetime_ps": 23, "percent_of_heat": 3.6}, {"branch": 3, "at": "q = (0, 0, 1/5)", "equivalent_wavevectors": 2, "frequency_cm-1": 36, "speed_km_per_s": 5.5, "lifetime_ps": 13, "percent_of_heat": 3.2}, {"branch": 1, "at": "q = (1/9, 0, 1/5)", "equivalent_wavevectors": 8, "frequency_cm-1": 22, "speed_km_per_s": 2.5, "lifetime_ps": 15, "percent_of_heat": 3.0}, {"branch": 1, "at": "q = (1/9, 1/9, 0)", "equivalent_wavevectors": 4, "frequency_cm-1": 28, "speed_km_per_s": 3.4, "lifetime_ps": 14, "percent_of_heat": 2.5}], "heat_capacity_weighted_anharmonic_linewidth_percent_of_frequency": 6.4, "cubic_forces_at_classical_thermal_displacements_percent_of_harmonic": 26, "four_phonon_percent_of_heat_carrying_phonons_scattering": 14, "tunnelling_percent_of_conductivity": 32}, "ground_state": {"method": "r²SCAN", "program": "dft", "energy_above_hull_meV_per_atom": 0, "magnetic_order": "none"}, "notes_on_the_results": {"notes": ["The conductivity would be 11% higher without four-phonon scattering, and unchanged in the relaxation-time approximation.", "Our own correction for the longest sound waves, which phono3py's mesh samples poorly, gives 11% of the conductivity.", "The grains' walls are taken to scatter every phonon. The conductivity in grains includes 0.71 W/(m K) of tunnelling, which was calculated again with the walls' scattering added to the modes' widths. The values by axis within one grain include tunnelling.", "Tunnelling isn't calculated again for the mean values without four-phonon scattering and with one isotope of each element, but is held at 0.71 W/(m K).", "By the fitted force constants, the lowest optical mode at Γ is 120 cm⁻¹, with 88% of its kinetic energy on F (60% on F1 and 28% on F2); and the lowest mode of the waves that double the cell, at q = (1/2, 0, 1/2), is 54 cm⁻¹, moving the atoms mostly perpendicular to c, with 46% of its kinetic energy on Hf and 46% on F (28% on F1 and 18% on F2). A mode can be low because its atoms are heavy, so these shares needn't show which atom is held most loosely.", "At 600 K its phonons are strongly damped. Heat then also shifts their frequencies, which is left out, and can change the value by a third or more.", "A separate calculation of its harmonic spectrum, by frozen waves, found no imaginary mode at its own wavevectors."]}, "run_times": {"this_property": ["Drawing of randomly displaced supercells: 2 s on 4 vCPUs (AMD EPYC).", "r²SCAN single point, 24 runs (60 atoms): from 7 s (2×2×2 k-mesh) to 13 s (12 k-points) on 16 vCPUs (AMD EPYC), summing to 3.6 min.", "r²SCAN single point, 98 runs: from 6 s (48 atoms, 4 k-points) to 22 s (48 atoms, 2×2×2 k-mesh) on 4 vCPUs (AMD EPYC), summing to 25 min.", "r²SCAN DFPT permittivity and Born charges with their ground state (12 atoms, 75 k-points, further k-points of its own for the field's response): 7 s on 16 vCPUs (AMD EPYC).", "phono3py and FourPhonon, phonon Boltzmann transport with three-phonon scattering and randomly sampled four-phonon processes, after a fit of force constants to given forces (12 atoms, 810 three-phonon q-points): 3.5 min on 16 vCPUs (AMD EPYC).", "Together these used 3.6 vCPU-hours."]}}